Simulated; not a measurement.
{"formula": "K2Si4O9", "space_group": "P6_3/m", "property": "dielectric response", "method": {"name": "r²SCAN perturbation theory, at 0 K", "program": "dft", "known_error": "In our tests against measurements, in r²SCAN, electronic permittivities of main-group and closed-shell compounds were typically 4% too high (65 crystals), and static ones under 20 were 4% off (85, mostly measured at room temperature)."}, "notes": ["The indices and the reflectance, at normal incidence, hold well below the gap and above the vibrations, and the polarisability is by Clausius and Mossotti's relation. A single permittivity is a mean over directions, and the single index and the reflectance follow from the mean electronic permittivity. The principal indices are listed lowest first, and the birefringence is their spread.", "Tensors have x along a and y in the plane of a and b, and a Born tensor is that of the atom at its site's listed position, with a row for each direction of the field. An element's sites are numbered in the structure's order.", "The listed frequencies are harmonic, at Γ and transverse, with each degenerate set given once. Stability away from Γ wasn't calculated.", "The remaining notes are on the crystal's structure and ground state.", "The measured crystal that matches it was made under high pressure, and may be only metastable at normal pressure.", "The gap in r²SCAN is typically 20 to 30% too narrow, by our tests."], "structure": {"cell": {"a": 6.615, "c": 9.532}, "sites": [["K", "4f", "1/3", "2/3", 0.0569], ["Si", "2b", 0, 0, 0], ["Si", "6h", 0.3652, 0.1307, 0.25], ["O", "6h", 0.4907, 0.4173, 0.25], ["O", "12i", 0.0212, 0.7896, 0.6061]], "relaxed_in": "r²SCAN", "starting_structure": "a measured one from the Crystallography Open Database"}, "values": {"static_permittivity": 6.97, "electronic_permittivity": 2.61, "ionic_permittivity": 4.35, "refractive_index": 1.62, "principal_refractive_indices": [1.613, 1.613, 1.624], "birefringence": 0.01, "reflectance_below_the_gap": 0.056, "electronic_polarisability_Å3_per_formula_unit": 15.1, "static_permittivity_tensor": [[7.01, 0, 0], [0, 7.01, 0], [0, 0, 6.87]], "electronic_permittivity_tensor": [[2.6, 0, 0], [0, 2.6, 0], [0, 0, 2.64]], "born_charges_e": [{"site": "K", "mean": 1.22, "tensor": [[1.27, 0.01, 0], [-0.01, 1.27, 0], [0, 0, 1.12]]}, {"site": "Si1", "mean": 4.14, "tensor": [[3.86, -0.33, 0], [0.33, 3.86, 0], [0, 0, 4.69]]}, {"site": "Si2", "mean": 3.16, "tensor": [[3.37, 0.41, 0], [0.24, 3.05, 0], [0, 0, 3.06]]}, {"site": "O1", "mean": -1.75, "tensor": [[-1.54, -0.46, 0], [-0.41, -2.58, 0], [0, 0, -1.13]]}, {"site": "O2", "mean": -1.8, "tensor": [[-1.7, 0.35, -0.56], [0.32, -1.58, 0.36], [-0.5, 0.28, -2.12]]}], "infrared_active_frequencies_cm-1": [131, 133, 254, 265, 404, 408, 434, 481, 561, 648, 738, 986, 1030, 1038], "permittivity_that_each_adds": [0.57, 1.37, 0.03, 0.0, 0.29, 0.2, 0.45, 0.3, 0.37, 0.02, 0.27, 0.27, 0.02, 0.2], "other_optical_frequencies_cm-1": [90, 109, 114, 120, 132, 135, 145, 156, 179, 198, 200, 248, 249, 262, 297, 301, 323, 367, 377, 403, 418, 445, 448, 463, 474, 522, 544, 544, 566, 576, 624, 630, 641, 711, 731, 939, 941, 943, 1014, 1017, 1052, 1070, 1105, 1205], "highest_polar_longitudinal_frequency_cm-1": 1167}, "measured": ["Measured on K2Si4O9 (P-1): highest zone-centre phonon 1154 cm⁻¹ (powder, micro-Raman).", "Measured on K2Si4O9 (amorphous): refractive index 1.495 (at 589 nm)."], "ground_state": {"method": "r²SCAN", "program": "dft", "energy_above_hull_meV_per_atom": 0, "magnetic_order": "none"}, "notes_on_the_results": {"notes": ["Of the 4.35 that the ions add to the mean permittivity, 1.37 comes from the vibration at 133 cm⁻¹ (kinetic energy 76% K and 14% O), 0.57 from that at 131 cm⁻¹ (76% K and 15% O) and 0.45 from that at 434 cm⁻¹ (62% O and 38% Si). The polar vibrations' mean frequency, weighted by what each adds and taken over inverse squares, is 190 cm⁻¹.", "The lowest optical vibration's kinetic energy is 71% O, 16% K and 13% Si, and the highest one's 65% O and 35% Si.", "The structure's symmetry forbids piezoelectricity."]}, "run_times": {"this_property": ["r²SCAN DFPT Γ-point phonons, permittivity and Born charges with their ground state (30 atoms, 48 k-points, further k-points of its own for the field's response): 49 s on 16 vCPUs (AMD EPYC)."]}}